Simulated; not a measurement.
{"formula": "ZnIrSbO6", "space_group": "P4_2nm", "property": "band gap and magnetic moments under pressure", "method": {"name": "r²SCAN, from cells of slightly less and more volume with the shape and atoms relaxed, at 0 K", "program": "dft", "known_error": "In our tests of r²SCAN on nine mostly stiff crystals without moments, the gap's dE/d ln V was on average 1.0 eV from the measured one and its dE/dP 7 meV per GPa, though a soft crystal's error per GPa can be many times that, and those tests say nothing of a magnet's slopes."}, "notes": ["The slopes leave out spin–orbit coupling, which can change them.", "The remaining notes are on the crystal's structure and ground state.", "The magnetic orders were compared without spin–orbit coupling, which is strong on Ir, and can change which is lowest.", "r²SCAN can choose the wrong magnetic order, or give one to a crystal that really has none."], "caution": "The crystal's structure or ground state is in some doubt; see the notes after the results.", "values": {"gap_slope_with_pressure_meV_per_GPa": -5.9, "gap_slope_with_log_volume_eV": 1.23, "least_direct_gap_slope_with_log_volume_eV": 1.14, "log_moment_slope_with_log_volume": 0.21, "hydrostatic_bulk_modulus_GPa": 208}, "structure": {"cell": {"a": 4.602, "c": 9.385}, "sites": [["Zn", "2a", 0, 0, 0], ["Ir", "2a", 0, 0, 0.3345], ["Sb", "2a", 0, 0, 0.6676], ["O", "4c", 0.1888, 0.1888, 0.4966], ["O", "4c", 0.195, 0.195, 0.1711], ["O", "4c", 0.2034, 0.2034, 0.8286]], "relaxed_in": "r²SCAN", "starting_structure": "a calculated one from the Alexandria database"}, "ground_state": {"method": "r²SCAN", "program": "dft", "energy_above_hull_meV_per_atom": 34, "band_gap_eV": 0.58, "band_gap_with_spin_orbit_eV": 0.51, "magnetic_order": "antiferromagnetic"}, "notes_on_the_results": {"notes": ["With 2% less and more volume (steps of 0.02 in ln V), and the shape and atoms relaxed, in the same magnetic order, the pressure changes by +4.37 and −3.96 GPa, which is a bulk modulus of 208 GPa. Each 1% of volume changes a by 0.40% and c by 0.19%.", "The r²SCAN gap changes by −26 meV when squeezed and by +24 meV when stretched, so dE/d ln V is 1.23 eV and dE/dP is −5.9 meV per GPa.", "The least direct gap changes by −24 meV when squeezed and by +22 meV when stretched, so its dE/d ln V is 1.14 eV and its dE/dP is −5.5 meV per GPa.", "The integral of the spin density's size, which is 0.21 μB per atom, changes by −0.42% when squeezed and by +0.43% when stretched, so d ln m/d ln V is 0.21.", "The remaining notes are on the crystal's structure and ground state.", "Without a U, the gap in r²SCAN of a compound with moments on an open d shell can be several times too narrow.", "By the formula's charges, its Ir has four 5d electrons, and in an octahedron spin–orbit coupling usually leaves such an ion with no moment (J = 0). So the real crystal may well have no moments on Ir, and no order of them. In our tests K₂OsBr₆ and Ba₂YIrO₆ kept their moments even with the coupling, though both are really non-magnetic (Warzanowski et al., doi:10.1103/PhysRevB.108.125120, 2023; and Hammerath et al., arXiv:1707.06027, 2017)."]}, "run_times": {"this_property": ["r²SCAN relaxation in a fixed cell, 5 runs (36 atoms, 100 k-points, spin-polarised): from 29 s (1 step) to 62 s (6 steps) on 16 vCPUs (AMD EPYC), summing to 3.6 min.", "r²SCAN single point with band energies, 3 runs (36 atoms, 100 k-points, bands at 35 k-points, spin-polarised): 37 to 42 s each on 16 vCPUs (AMD EPYC), summing to 1.9 min.", "Together these used 89 vCPU-minutes."]}}